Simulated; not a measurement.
{"step": "AlBrCl* → AlCl* + Br*", "face": "D0₂₃-ZrAl₃(110)", "about": "Part of a network of reactions for the thermal atomic layer deposition of ZrAl3 on itself. The slab was cut from the crystal at rev-vdW-DF2's lattice (a = 4.007, c = 17.296 Å), and is 8.6 Å thick, with its lowest 57% of atoms held and Al outermost. In rev-vdW-DF2 it had the lowest surface energy of 26 endings of 5 low-index faces that aren't polar, each in its smallest cell, at chemical potentials midway between those of the film's equilibria with its two neighbouring solids. In rev-vdW-DF2's tests of this slab with Cl, CO and an adatom, a finer k-mesh than the energies' moved an energy of adsorption by up to 0.03 eV (1.9%), a wider cell (where the site was the same) by 0.01 eV (0.7%), and more held layers by 0.05 eV (3.6%), where the percentages are of those energies' mean size. The film is taken to be this form of the crystal, though it may grow in another, or be amorphous.", "method": "Plane-wave PAW DFT in our DFT code. rev-vdW-DF2 made the structures and vibrations, from starts that learned potentials proposed, and r²SCAN+rVV10, optB88-vdW and RPBE are single points on those structures. optB88-vdW is close kin to rev-vdW-DF2, so their agreement shows little, and RPBE has no dispersion, so it binds large fragments too weakly. A star marks what is adsorbed. Each fragment is alone in its cell on a clean face, where a film that grows is crowded and rough. Energies are electronic, with no zero-point energy unless they say so. The slab is Al66Zr18, with its lowest 48 atoms held, in a cell of 1.47 nm² by 25 Å, with a dipole correction. Its k-mesh is 2×2 shifted for structures and 3×3 shifted for energies, which are extrapolated from a Gaussian smearing of 0.2 eV. Each energy had a search for lower electronic states. rev-vdW-DF2's also tested for a magnet, and the other methods have spin only where it found one. Wavenumbers are with the slab held still, so by the reduced mass the stretch of a bond to one of its atoms is too low, by up to about half where that atom is much the lighter. Reactants and products are each at their lowest found, and apart, from runs that aren't among those timed here. Atoms count as bonded within 1.22 times the sum of their covalent radii plus 0.1 Å, and hollows of different stacking aren't told apart.", "search": "The learned potential PET-MAD began 18 scans and 40 guesses with the bonds half made, and refined the lowest, which it also tried at 24 other places. Another learned potential climbed from 32 copies of the lowest tops. DFT tried 2 of the lowest paths, and a lower one may exist. Moves between sites and conformers are taken to be faster than the step. One calculator jumped between all these structures, which is the likely cause of any warning on its trajectory's energy.", "known_errors": ["Against 15 barriers of small molecules on Ru, Rh, Ir and NiAl, derived from measurements (three are those of functionals that match molecular beams, one of them RPBE), the mean absolute error was 0.41 eV (46% of the mean size) in rev-vdW-DF2, 0.50 (55%) in r²SCAN+rVV10, 0.35 (39%) in optB88-vdW and 0.16 (18%) in RPBE. On average rev-vdW-DF2 put the 7 from the gas 0.56 eV (77%) too low, the 5 splittings on the surface 0.29 eV (31%) too low and the 3 recombinations 0.28 eV (22%) too high. In rev-vdW-DF2, 29 differences between them of over 0.2 eV (0.87 on average) were 58% off, and 86% had the right sign. So rev-vdW-DF2 missed our pass mark (0.2 eV and 25%, with differences under 50% off and 85% right in sign). RPBE met it. Trends between faces are barely tested. No measured case had a halogen, a precursor or a large ligand, or was on Mo or a silicide.", "In all 26 whole reactions that were checked against tabulated enthalpies (of metal halides, carbonyls and RuO₄), all four methods put the way from the gaseous precursor to the film too far uphill, by a mean 1.6 to 1.9 eV a molecule (47% to 57% of the mean size). Their spread doesn't show this error, and how it's shared among the steps is unknown.", "A random 162 steps were searched again on PET-MAD alone, about three times as hard and from another seed. In rev-vdW-DF2 its top was over 0.1 eV lower (about 14% of a typical barrier) in 24, and that much higher in 11. Only 10 of the lower ones were converged saddles that lead to the products, and those were at most 0.5 eV lower.", "As a test of the program alone, VASP made r²SCAN+rVV10 single points on the same structures for 1099 steps of smaller fragments without spin. Its barriers differed from our DFT code's by a mean 0.004 eV (0.6% of their mean size), and by at most 0.03."], "outcome": "The top is a saddle that was converged on DFT's forces, with a negative curvature along its mode. DFT relaxations from its two sides gave the structures before and after it. Those could stop at 0.05 eV/Å, so either may be a shelf and no true minimum.", "top_above_the_reactants_eV": {"rev-vdW-DF2": 0.2, "r²SCAN+rVV10": 0.22, "optB88-vdW": 0.21, "RPBE": 0.18, "range": "0.04 eV, 20% of their mean size (0.02 eV without RPBE)"}, "reaction_energy_eV": {"rev-vdW-DF2": 0.07, "r²SCAN+rVV10": -0.01, "optB88-vdW": 0.08, "RPBE": -0.02, "range": "0.10 eV, of values near zero (0.09 eV without RPBE)", "signs": "too near zero to tell"}, "rates": {"about": "By transition-state theory, at kT/h over the highest in free energy of the top and the two sides, with no tunnelling, diffusion or count of equivalent paths. Where two fragments meet, a constant is per site, and is to be multiplied by both coverages. The adsorbate's atoms vibrate harmonically on a rigid slab, with imaginary modes and those under 50 cm⁻¹ raised to that, which understates the entropy of what is loosely bound.", "°C": [200, 300, 400], "forward": {"rev-vdW-DF2_zero_point_change_to_the_top_eV": -0.01, "rev-vdW-DF2_prefactor_over_the_top_at_300_°C_per_s": "3.4e+12", "log10_rate_constant_per_s": {"rev-vdW-DF2": [10.4, 10.8, 11.1], "r²SCAN+rVV10": [10.3, 10.7, 11.0], "optB88-vdW": [10.4, 10.8, 11.1], "RPBE": [10.7, 11.0, 11.3], "range": [0.4, 0.3, 0.3], "range_without_RPBE": [0.1, 0.1, 0.1]}}, "backward": {"rev-vdW-DF2_zero_point_change_to_the_top_eV": 0.0, "rev-vdW-DF2_prefactor_over_the_top_at_300_°C_per_s": "2.0e+12", "log10_rate_constant_per_s": {"rev-vdW-DF2": [10.9, 11.2, 11.3], "r²SCAN+rVV10": [9.9, 10.3, 10.6], "optB88-vdW": [11.0, 11.2, 11.4], "RPBE": [10.2, 10.6, 10.8], "range": [1.1, 0.9, 0.8], "range_without_RPBE": [1.1, 0.9, 0.8]}}}, "in_rev-vdW-DF2": {"apart": {"AlBrCl*": "Al to 4 Al and 1 Zr; Br to 1 Al; Cl to 1 Al", "AlCl*": "Al to 5 Al", "Br*": "Br to 2 Al"}, "along_the_path": {"before": {"eV_against_the_top_on_the_structures_mesh": -0.19, "parting_Al1–Br2_Å": 2.39, "bonded": "Al to 4 Al and 1 Zr; Br to 1 Al; Cl to 1 Al"}, "top": {"eV_against_the_top_on_the_structures_mesh": 0.0, "parting_Al1–Br2_Å": 3.0, "bonded": "Al to 4 Al and 1 Zr; Br to 1 Al"}, "after": {"eV_against_the_top_on_the_structures_mesh": -0.14, "parting_Al1–Br2_Å": 3.9, "bonded": "Al to 4 Al and 1 Zr; Br to 2 Al"}}, "at_the_top": {"bonds_to_the_slab_Å": {"Al1–Zr(s)": [2.69], "Al1–Al(s)": [2.87, 2.9, 3.06, 3.08], "Br2–Al(s)": [2.47]}, "own_bonds_Å": {"Al1–Br2": 3.0, "Al1–Cl3": 2.12}, "bader_charge_e": -0.88, "bader_charges_e": {"Al1": 0.7, "Br2": -0.76, "Cl3": -0.81}, "work_function_eV": {"clean": 4.21, "with_it": 4.6}, "d_band_centre_of_the_bonded_atoms_when_clean_eV": 1.24, "largest_move_of_a_slab_atom_Å": 0.13, "wavenumbers_cm-1": "58i 36 42 62 91 144 157 180 517", "structure_Å": "Al1 0.00 0.00 1.21; Br2 2.80 0.20 2.27; Cl3 -0.84 -0.03 3.16; Zr(s) 0.00 -0.23 -1.47; Al(s) 2.49 -0.78 0.02; Al(s) 0.51 -2.77 0.03; Al(s) -2.66 0.31 -0.32; Al(s) -0.59 2.41 -0.29"}}, "run_times": ["a search for a fragment's poses with the learned potential PET-MAD (87 atoms): 612 s on 16 vCPUs (Intel Xeon).", "a search for a step's saddles with the learned potential PET-MAD (87 atoms): 751 s on 16 vCPUs (Intel Xeon).", "rev-vdW-DF2 search for a saddle and its ends in our DFT code, with the learned potential PET-MAD choosing the steps (87 atoms): 334 s on 16 vCPUs (AMD EPYC).", "rev-vdW-DF2 relaxation of a slab in our DFT code (84 atoms): 34 s on 16 vCPUs (Intel Xeon).", "rev-vdW-DF2 single point on a slab in our DFT code, with a search for lower electronic states, 3 runs (84 to 87 atoms): 63 to 272 s each on 16 vCPUs (AMD EPYC, Intel Xeon).", "r²SCAN+rVV10 single point on a slab in our DFT code, with a search for lower electronic states, 2 runs (84 to 87 atoms): 99 to 190 s each on 16 vCPUs (AMD EPYC, Intel Xeon).", "optB88-vdW single point on a slab in our DFT code, with a search for lower electronic states, 2 runs (84 to 87 atoms): 53 to 56 s each on 16 vCPUs (AMD EPYC).", "RPBE single point on a slab in our DFT code, with a search for lower electronic states, 2 runs (84 to 87 atoms): 31 to 54 s each on 16 vCPUs (AMD EPYC, Intel Xeon).", "searches for saddles and their ends with a learned potential, and not DFT (87 atoms): 14 s on one shared H100.", "rev-vdW-DF2 force constants of an adsorbate by finite differences in our DFT code (87 atoms): 164 s on 16 vCPUs (AMD EPYC)."]}